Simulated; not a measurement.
{"formula": "MnCoNiGe", "space_group": "F-43m", "property": "magnetic ground state among collinear orders", "method": {"name": "r²SCAN", "program": "dft", "known_error": "On metals of V to Ni other than oxides and halides in our tests, it told rightly whether a magnet has a net moment or is an antiferromagnet in 82 of 96, made strong magnets' net moments 14% too large on average, and gave moments to 13 of 22 that have no magnetic order. Its competing phases and elements may have used any of our builds. Put on one zero, their energies agreed within 0.13 meV per atom in nine of ten, but about one magnetic run in fifty ended in another state."}, "notes": ["The moments are spins alone, and a site's is that within a sphere whose radius is about 0.4 of its atom's shortest bond.", "The polarisation is averaged over about 0.1 eV.", "Moments that are too large can reverse the polarisation's sign, as they do in iron.", "r²SCAN puts the magnetic metals Cr, Fe and Co too low in energy beside many of their compounds, so one that has been made can seem unstable, most of all where that element is among its competing phases.", "In our tests r²SCAN made most magnetic metals' net moments too large, a few by over half. A weak moment can be several times too large, and even a large one may not be real."], "caution": "Some of these results are doubtful; see the notes after them.", "values": {"magnetic_order": "ferromagnetic", "kind_of_order_is_decided_in_this_method": true, "net_moment_μB_per_formula_unit": 5.97, "magnetisation_T": 1.44, "site_moments_μB": {"Mn": 3.64, "Co": 1.57, "Ni": 0.73}, "spin_polarisation_at_fermi_level_percent": 36, "list_of_orders": [{"order": "parallel spins", "energy_meV_per_magnetic_atom": 0}, {"order": "spins opposed in 1/4 of the Co–Mn pairs at 2.50 Å, none of the Mn–Mn pairs at 4.09 Å and half of the Co–Co pairs at 4.09 Å", "energy_meV_per_magnetic_atom": 51}, {"order": "spins opposed in 1/4 of the Co–Mn pairs at 2.50 Å, half of the Mn–Mn pairs at 4.09 Å and none of the Co–Co pairs at 4.09 Å", "energy_meV_per_magnetic_atom": 68}]}, "measured": ["Measured on MnGeCoNi (alloy, Fm-3m): ordered moment 2.95 μB (for Mn, 6 K, neutron powder diffraction).", "Measured on MnGeCoNi (alloy, Fm-3m): ordered moment 0.97 μB (for Co, 6 K, neutron powder diffraction).", "Measured on MnGeCoNi (alloy, Fm-3m): saturation moment per atom 1.025 μB (5 K, magnetisation isotherm to 50 kOe)."], "structure": {"cell": {"a": 5.781}, "sites": [["Mn", "4a", 0, 0, 0], ["Co", "4c", 0.25, 0.25, 0.25], ["Ni", "4d", 0.75, 0.75, 0.75], ["Ge", "4b", 0.5, 0.5, 0.5]], "relaxed_in": "r²SCAN", "starting_structure": "a calculated one from the Alexandria database"}, "ground_state": {"method": "r²SCAN", "program": "dft", "energy_above_hull_meV_per_atom": 13}, "notes_on_the_results": {"notes": ["By their coarse meshes of k-points, the list's energies can be several meV off.", "The crystal's relaxation moved far from the starting structure.", "The crystal's relaxation began in space group I-4m2 with 4 atoms in the primitive cell, and ended within 0.03 Å of the higher symmetry of space group F-43m.", "This is the lowest state found from 15 collinear starts. The list's distances and energies, per Mn or Co or Ni atom, are from rougher runs with fewer k-points, on the structure relaxed from parallel spins. With the two compared states relaxed and with the full k-points, the best other state of short period (spins opposed in 1/4 of the Co–Mn pairs at 2.50 Å, half of Mn–Mn at 4.09 Å and half of Co–Co at 4.09 Å) lies 106 meV per Mn or Co or Ni atom higher. An order that turns over less often, as with two layers up and two down, or unevenly, as with one spin in four, lies closer to parallel spins, at +49 meV per Mn or Co or Ni atom with the full k-points, but isn't counted as the best other state. At least one more order whose period is longer than the shortest in its direction lies closer too, and isn't counted either. The list leaves out further states, from +97 up.", "The minority spin has a gap of 0.50 eV, with the Fermi level within 0.05 eV of its upper edge."]}}